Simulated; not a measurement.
{"formula": "YMg11Au", "space_group": "C2/m", "property": "Mössbauer parameters", "of": {"nucleus": "197Au"}, "method": {"name": "r²SCAN", "program": "dft", "known_error": "Those of linear gold(I) were 11 to 38% too small, and those of square-planar gold(III) up to 1.9 mm/s off, most of all where the measured one is near zero."}, "notes": ["Spin–orbit coupling is left out, which can move the gradients at and beside Au. In our tests it moved some heavy elements' by next to nothing, and Bi's in Bi₂Se₃ by over half.", "The line was fitted to shifts from −1.47 to +2.45 mm/s, so one outside that range may be further off."], "structure": {"cell": {"a": 5.712, "b": 14.323, "c": 7.604, "beta": 110.92}, "sites": [["Y", "2a", 0, 0, 0], ["Mg", "2c", 0, 0, 0.5], ["Mg", "4e", 0.25, 0.25, 0], ["Mg", "8j", 0.0988, 0.3972, 0.2162], ["Mg", "8j", 0.1848, 0.1703, 0.3573], ["Au", "2d", 0, 0.5, 0.5]], "relaxed_in": "r²SCAN", "starting_structure": "a calculated one from the Alexandria database"}, "values": {"sites": {"Au": {"isomer_shift_mm_per_s": null, "quadrupole_splitting_mm_per_s": -0.54, "Vzz_1e21_V_per_m2": -4.87, "asymmetry": 0.53, "Vzz_axis": "at 36° to its shortest bond (to Mg)"}}}, "ground_state": {"method": "r²SCAN", "program": "dft", "energy_above_hull_meV_per_atom": 26, "magnetic_order": "none"}, "notes_on_the_results": {"notes": ["The parameters are for atoms at rest. Velocities are for the γ ray of 77.3 keV. The splitting has the sign of eQVzz, for the ground level's tabulated quadrupole moment Q of +547 mb (Stone, IAEA, INDC(NDS)-0833, 2021).", "At Au the isomer shift comes out as +4.02 mm/s.", "At Au, a coarser mesh of k-points changes the quadrupole splitting by 0.05 mm/s.", "By Löwdin's projections in the DFT code, Au's d orbitals hold 9.81 electrons, and dxy + dx²−y² − (dxz + dyz)/2 − dz² is 0.00, with z along the axis of Vzz. These counts move charge from anions to cations, so they compare only between sites with like neighbours, and to about 0.03 electron. A positive imbalance makes Vzz more positive, but uneven p orbitals, which aren't counted, often outweigh it.", "The isomer shift is against a source in Pt, from the density at the nucleus by a straight line that is fitted to the measured shifts of 12 sites. It misses those by nearly a fifth of their range, so the shift isn't given as a value."]}, "run_times": {"this_property": ["r²SCAN single point with electric field gradients (13 atoms, 756 k-points): 1.9 min on 4 vCPUs (Intel Xeon).", "r²SCAN single point with electric field gradients on a coarser k-mesh as a check (13 atoms, 375 k-points): 2.4 min on 4 vCPUs (Intel Xeon).", "r²SCAN single point (13 atoms, 375 k-points): 22 s on 16 vCPUs (AMD EPYC).", "Together these used 23 vCPU-minutes."]}}